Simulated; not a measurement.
{"formula": "ScIrO4", "space_group": "P2_1/c", "property": "relaxed structure and formation energy", "method": {"name": "r²SCAN", "program": "Our DFT code, and our DFT code for spin–orbit coupling, in r²SCAN's locally collinear form", "known_error": "On oxides and halides in our tests, it missed measured formation enthalpies by 0.07 eV per atom and volumes by 1% on average. Its competing phases and elements may have used any of our builds. Put on one zero, their energies agreed within 0.13 meV per atom in nine of ten, but about one magnetic run in fifty ended in another state."}, "notes": ["A learned potential took the relaxation's first steps, and DFT finished it. No distortion of lower symmetry was looked for, except any that an order of spins or orbitals brings, so the crystal may be unstable against one.", "The values with spin–orbit coupling rest on a further run, with no atom moved and the spins started along c. All the others leave it out. In our tests on six compounds, our DFT code and VASP differed by 0.01 eV per atom on average in the coupling's effect on the formation energy.", "The hull is built from a list of measured and predicted phases of these elements, in the same method. Most of those were relaxed by a learned potential and then loosely by DFT, which in a few left the potential's cell as it was.", "In our tests the cohesive energies of 22 transition metals missed by 0.4 eV per atom on average, and a compound carries its elements' errors in proportion.", "A label such as O1 counts that element's sites, in the structure's order.", "The formation energy is relative to hcp Sc (ferromagnetic in r²SCAN, unlike the real metal; the moments lower that metal by about 40 meV per Sc atom), fcc Ir and O₂ molecules.", "Our list of phases has no other structure of this formula, so none was compared.", "Its two gaps alone don't show whether spin–orbit coupling has inverted the bands.", "With spin–orbit coupling a gap in r²SCAN is usually too narrow, unless the bands are inverted, so it needn't be nearer the real one than the gap without.", "The magnetic orders were compared without spin–orbit coupling, which is strong on Ir, and can change which is lowest.", "r²SCAN can choose the wrong magnetic order, or give one to a crystal that really has none."], "caution": "Some of these results are doubtful; see the notes after them.", "structure": {"cell": {"a": 7.371, "b": 5.149, "c": 7.178, "beta": 100.23}, "sites": [["Sc", "4e", 0.1594, 0.241, 0.3578], ["Ir", "4e", 0.333, 0.7429, 0.1952], ["O", "4e", 0.0955, 0.5668, 0.1904], ["O", "4e", 0.2017, 0.0574, 0.1034], ["O", "4e", 0.3247, 0.5992, 0.9416], ["O", "4e", 0.4339, 0.0917, 0.8088]], "relaxed_in": "r²SCAN", "before_relaxation": {"source": "a calculated one from the Alexandria database", "space_group": "P2_1/c", "cell": {"a": 7.466, "b": 5.18, "c": 7.261, "beta": 100.59}, "sites": [["Sc", "4e", 0.1578, 0.2411, 0.3555], ["Ir", "4e", 0.3349, 0.7429, 0.1969], ["O", "4e", 0.0943, 0.5667, 0.191], ["O", "4e", 0.2041, 0.059, 0.1025], ["O", "4e", 0.3237, 0.6008, 0.9429], ["O", "4e", 0.4314, 0.091, 0.8083]]}}, "values": {"formation_energy_eV_per_atom": -2.056, "energy_above_hull_meV_per_atom": 29, "cohesive_energy_eV_per_atom": 5.81, "band_gap_eV": 0.25, "gap_is_direct": false, "least_direct_gap_eV": 0.36, "density_g_per_cm3": 7.46, "volume_Å3_per_atom": 11.17, "magnetic_order": "antiferromagnetic", "kind_of_order_is_decided_in_this_method": true, "net_moment_μB_per_formula_unit": 0.0, "formation_energy_with_spin_orbit_eV_per_atom": -2.078, "band_gap_with_spin_orbit_eV": 0.12, "dimensions_of_bonding": 3, "is_polar": false, "nearest_neighbours_Å": {"Ir–O": 1.92, "Sc–O": 2.02}, "neighbours": {"Sc": "6 O at 2.02 to 2.28 Å [ScO₆ octahedron, uneven bonds, angles 74 to 111°; 1 more O at 2.97 Å]", "Ir": "6 O at 1.92 to 1.99 Å [IrO₆ octahedron, angles 82 to 97°]", "O1": "1 Ir at 1.97 Å and 2 Sc at 2.06 and 2.07 Å", "O2": "1 Ir at 1.94 Å and 2 Sc at 2.02 and 2.13 Å", "O3": "2 Ir at 1.96 Å (133° apart) and 1 Sc at 2.16 Å", "O4": "2 Ir at 1.92 and 1.99 Å (130° apart) and 1 Sc at 2.28 Å"}, "shortest_distances_of_other_pairs_Å": {"Sc–Ir": 3.18, "Ir–Ir": 3.55, "Sc–Sc": 3.59}, "lowest_mixture_of_other_formulas": [{"formula": "IrO2", "space_group": "P4_2/mnm", "share_of_atoms": 0.5, "formation_energy_eV_per_atom": -0.949, "structure_is_from": "the Materials Project"}, {"formula": "Sc2O3", "space_group": "Ia-3", "share_of_atoms": 0.417, "formation_energy_eV_per_atom": -3.857, "structure_is_from": "the Materials Project"}, {"formula": "O2", "space_group": "C2/m", "share_of_atoms": 0.083, "formation_energy_eV_per_atom": -0.028, "structure_is_from": "the Materials Project"}], "energy_above_that_mixture_meV_per_atom": 29}, "notes_on_the_results": {"notes": ["Through its 6 O, Sc shares edges with 2 Ir, and corners with 4 Sc (Sc–O–Sc 120 to 124°) and 4 Ir. Through its 6 O, Ir shares edges with 2 Sc, and corners with 4 Sc and 4 Ir (Ir–O–Ir 130 to 133°).", "The relaxed crystal is itself among the listed phases, one from Alexandria.", "The band gap is indirect, from the zone-boundary point k = (0.5, 0, −0.5) to the zone-boundary point k = (0, 0, 0.5). The least direct gap lies at the zone-boundary point k = (0.5, 0, −0.5). Here k is in the reciprocal axes of the conventional cell.", "Without a U, the gap in r²SCAN of a compound with moments on an open d shell can be several times too narrow.", "By the formula's charges, its Ir has four 5d electrons, and in an octahedron spin–orbit coupling usually leaves such an ion with no moment (J = 0). So the real crystal may well have no moments on Ir, and no order of them. In our tests K₂OsBr₆ and Ba₂YIrO₆ kept their moments even with the coupling, though both are really non-magnetic (Warzanowski et al., doi:10.1103/PhysRevB.108.125120, 2023; and Hammerath et al., arXiv:1707.06027, 2017).", "The two runs' gaps are 0.12 eV with the coupling and 0.26 eV without it. The gap with the coupling is given as it stands, so its difference from the ground state's own gap includes the change of PAW data. The spins' common axis was held where it started, and another may be lower in energy.", "With spin–orbit coupling, Ir's spin density can point many ways within each atom, and r²SCAN has no unique form for that. The run with it takes the locally collinear form, which follows the spin's direction at each point. The gap and Ir's spin can depend strongly on that choice, and on the code. The projected form, which is our DFT code's default and takes only the spin along one axis, tends to give narrower gaps, and the multicollinear form wider ones. None is known to be the most accurate. We haven't tested this form's energies or densities of states against another code."]}, "run_times": {"relaxation_and_ground_state": ["The learned potential PET-MAD, first guess at the structure, which DFT may not use (24 atoms): 10 s on 4 vCPUs (Intel Xeon).", "Our DFT code, r²SCAN single point, 3 runs (24 atoms, spin-polarised): from 16 s (36 k-points) to 5.3 min (336 k-points) on 4 vCPUs, summing to 7.5 min.", "Our DFT code, r²SCAN single point, 16 runs (light settings): from 11 s (24 atoms, 120 k-points) to 58 s (24 atoms, 120 k-points, spin-polarised) on 16 vCPUs, summing to 9.0 min.", "Our DFT code, r²SCAN relaxation (24 atoms, 150 k-points, spin-polarised, 7 steps): 5 s on one H100 GPU.", "Our DFT code, r²SCAN relaxation (24 atoms, 72 k-points, spin-polarised, 7 steps): 25 s on 16 vCPUs (AMD EPYC).", "Our DFT code, r²SCAN single point (24 atoms, 120 k-points, spin-polarised, light settings): 92 s on 16 vCPUs (AMD EPYC).", "Our DFT code, r²SCAN single point (24 atoms, 36 k-points, spin-polarised): 24 s on 4 vCPUs (AMD EPYC).", "Our DFT code, r²SCAN single point (24 atoms, 336 k-points, spin-polarised): 32 s on 16 vCPUs (AMD EPYC).", "Our DFT code, r²SCAN relaxation (24 atoms, 144 k-points, spin-polarised, 7 steps): 37 s on 16 vCPUs (AMD EPYC).", "Our DFT code, r²SCAN single point with band energies (24 atoms, 144 k-points, bands at 162 k-points, spin-polarised): 65 s on 16 vCPUs (AMD EPYC).", "Our DFT code, r²SCAN single point with band energies, 2 runs (24 atoms, 144 k-points, spin-polarised): 4 s (bands at 10 k-points) and 4 s (bands at 55 k-points) on one H100 GPU.", "Our DFT code, r²SCAN single point with band energies (24 atoms, 48 k-points, bands at 14 k-points, spin-polarised): 28 s on 16 vCPUs (Intel Xeon).", "Our DFT code, r²SCAN+SOC single point with band energies (24 atoms, 48 k-points, bands at 14 k-points, with a search for the band edges over many further k-points): 4.6 min on 16 vCPUs (Intel Xeon).", "Together these used 5.4 vCPU-hours and 13 s of an H100."]}}